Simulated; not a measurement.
{"formula": "Rb3Cu2HgCl9", "space_group": "P-3m1", "property": "relaxed structure and formation energy", "method": {"name": "r²SCAN+rVV10", "program": "dft", "known_error": "On compounds with a large volume per atom in our tests, it missed measured formation enthalpies by 0.06 eV per atom and volumes by 1.7% on average. Its competing phases and elements may have used any of our builds. Put on one zero, their energies agreed within 0.13 meV per atom in nine of ten, but about one magnetic run in fifty ended in another state."}, "notes": ["A learned potential took the relaxation's first steps, and DFT finished it. No distortion of lower symmetry was looked for, except any that an order of spins or orbitals brings, so the crystal may be unstable against one.", "The values with spin–orbit coupling rest on a further run, with no atom moved and the spins started along c. All the others leave it out.", "The hull is built from a list of measured and predicted phases of these elements, in the same method. Most of those were relaxed by a learned potential and then loosely by DFT, which in a few left the potential's cell as it was.", "In our tests the cohesive energies of 22 transition metals missed by 0.4 eV per atom on average, and a compound carries its elements' errors in proportion.", "The states at the Fermi level are averaged over about 0.1 eV.", "A label such as Rb1 counts that element's sites, in the structure's order.", "The formation energy is relative to bcc Rb, fcc Cu, solid Hg and Cl₂ molecules.", "Our list of phases has no other structure of this formula, so none was compared.", "r²SCAN binds monovalent Cu in halides too weakly against divalent Cu and the metal, by 0.3 to 0.5 eV for each Cu atom in our tests against measurement. So it makes the real CuCl, CuBr and CuI unstable, and halides with less Cu too stable.", "Without a U, r²SCAN+rVV10 can turn an insulating oxide or halide with moments into a metal.", "r²SCAN+rVV10 can give a metal moments that are too large, or that the real one lacks, and can choose the wrong order."], "structure": {"cell": {"a": 6.994, "c": 8.606}, "sites": [["Rb", "1a", 0, 0, 0], ["Rb", "2d", "1/3", "2/3", 0.3322], ["Cu", "2d", "1/3", "2/3", 0.8464], ["Hg", "1b", 0, 0, 0.5], ["Cl", "3e", 0.5, 0, 0], ["Cl", "6i", 0.1738, 0.8262, 0.6797]], "relaxed_in": "r²SCAN+rVV10", "before_relaxation": {"source": "a calculated one from the Alexandria database", "space_group": "P-3m1", "cell": {"a": 7.12, "c": 8.772}, "sites": [["Rb", "1a", 0, 0, 0], ["Rb", "2d", "1/3", "2/3", 0.33], ["Cu", "2d", "1/3", "2/3", 0.8454], ["Hg", "1b", 0, 0, 0.5], ["Cl", "3e", 0.5, 0, 0], ["Cl", "6i", 0.174, 0.826, 0.6806]]}}, "values": {"formation_energy_eV_per_atom": -1.431, "energy_above_hull_meV_per_atom": 28, "cohesive_energy_eV_per_atom": 2.98, "band_gap_eV": 0.0, "states_at_fermi_level_per_eV_per_atom": 0.15, "unenhanced_sommerfeld_coefficient_mJ_per_K2_per_mol_of_atoms": 0.35, "density_g_per_cm3": 4.11, "volume_Å3_per_atom": 24.3, "magnetic_order": "antiferromagnetic", "kind_of_order_is_decided_in_this_method": true, "net_moment_μB_per_formula_unit": 0.0, "formation_energy_with_spin_orbit_eV_per_atom": -1.43, "band_gap_with_spin_orbit_eV": 0.0, "states_at_fermi_level_with_spin_orbit_per_eV_per_atom": 0.15, "dimensions_of_bonding": 3, "is_polar": false, "nearest_neighbours_Å": {"Cu–Cl": 2.41, "Hg–Cl": 2.61, "Rb–Cl": 3.47}, "neighbours": {"Rb1": "12 Cl (6 at 3.47 and 6 at 3.50 Å) [RbCl₁₂ cuboctahedron]", "Rb2": "12 Cl (9 at 3.50 and 3 at 3.56 Å) [RbCl₁₂ cuboctahedron]", "Cu": "6 Cl at 2.41 Å [CuCl₆ octahedron]", "Hg": "6 Cl at 2.61 Å [HgCl₆ octahedron]", "Cl1": "2 Cu at 2.41 Å (180° apart) and 4 Rb at 3.50 Å", "Cl2": "1 Cu at 2.41 Å, 1 Hg at 2.61 Å (Cu–Cl–Hg 180°) and 4 Rb (1 at 3.47, 2 at 3.50 and 1 at 3.56 Å)"}, "lowest_mixture_of_other_formulas": [{"formula": "RbCuCl3", "space_group": "I4/mcm", "share_of_atoms": 0.667, "formation_energy_eV_per_atom": -1.451, "structure_is_from": "the Materials Project"}, {"formula": "RbHgCl3", "space_group": "Pnma", "share_of_atoms": 0.333, "formation_energy_eV_per_atom": -1.474, "structure_is_by_analogy": true}], "energy_above_that_mixture_meV_per_atom": 28}, "notes_on_the_results": {"notes": ["Through its 6 Cl, Cu shares corners with 3 Cu (Cu–Cl–Cu 180°) and 3 Hg. Through its 6 Cl, Hg shares corners with 6 Cu. That count leaves out Rb.", "In its magnetic order, a distortion strains the crystal by up to 0.7% and shifts atoms by up to 0.05 Å, which is averaged out in the structure that is given. Before that averaging, Cu has 6 Cl at 2.35 to 2.44 Å.", "Its Fermi level lies about 0.6 eV below a gap of about 0.7 eV, with 4 holes between them for every 30 atoms."]}, "run_times": {"relaxation_and_ground_state": ["The learned potential PET-MAD, first guess at the structure, which DFT may not use (15 atoms): 14 s on 4 vCPUs (AMD EPYC).", "r²SCAN+rVV10 single point, 2 runs (15 atoms): 14 s (100 k-points, light settings) and 18 s (36 k-points, spin-polarised) on 4 vCPUs (Intel Xeon).", "r²SCAN+rVV10 single point, 14 runs (spin-polarised): from 10 s (15 atoms, 100 k-points, light settings) to 71 s (30 atoms, 72 k-points, light settings) on 16 vCPUs (Intel Xeon), summing to 7.1 min.", "r²SCAN+rVV10 relaxation, 3 runs (spin-polarised): from 27 s (15 atoms, 135 k-points, 5 steps) to 2.1 min (30 atoms, 60 k-points, 6 steps) on 16 vCPUs (Intel Xeon), summing to 3.1 min.", "r²SCAN+rVV10 single point with band energies (30 atoms, 144 k-points, bands at 117 k-points, spin-polarised): 4.0 min on 16 vCPUs (Intel Xeon).", "r²SCAN+rVV10 single point with density of states (30 atoms, 24 k-points, 192-point k-mesh for the density of states, spin-polarised): 1.8 min on 16 vCPUs (Intel Xeon).", "r²SCAN+rVV10+SOC single point with density of states (30 atoms, 24 k-points, 192-point k-mesh for the density of states): 27 min on 16 vCPUs (Intel Xeon).", "Together these used 11 vCPU-hours."]}}